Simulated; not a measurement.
{"formula": "C12H12Eu2O16", "space_group": "P-1", "property": "refractive index and optical absorption", "method": {"name": "r²SCAN+rVV10 by independent particles, moved to HSE06's gap, without excitons, local fields, phonons or spin–orbit coupling", "program": "dft", "known_error": "We have no test on magnets, and in our tests on 54 other crystals with direct gaps over 1.2 eV, it missed the refractive index measured below the gap by 3% on average."}, "notes": ["Spin–orbit coupling, which is left out, splits a partly filled f shell, and may change the gap and this spectrum markedly.", "The onsets share the error of HSE06's gap. We have no test on trivalent europium, whose empty 4f level may set the gap, and in our tests on three chalcogenides of divalent europium, whose gaps start from 4f levels, HSE06 was 1 to 1.5 eV narrower than the measured gap.", "Coordinates of k are in the reciprocal axes of the conventional cell.", "The remaining notes are on the crystal's structure and ground state.", "r²SCAN puts Eu's filled 4f levels too high, which narrows the gap of a compound of divalent Eu or closes it, and its volume can be 5% too small. It also binds trivalent Eu too weakly, by about 0.6 eV for each Eu atom beyond its usual error, in our test against measurement.", "Beside the open 4f shell of trivalent Ce, Eu or Yb, the gap in r²SCAN+rVV10 usually opens at the 4f levels, and was 4 to 8 times too narrow in our tests on five oxides.", "r²SCAN+rVV10 can choose the wrong magnetic order, or give one to a crystal that really has none."], "caution": "Some of these results are doubtful; see the notes after them.", "structure": {"cell": {"a": 5.94, "b": 8.694, "c": 9.442, "alpha": 64, "beta": 78.25, "gamma": 86.85}, "sites": [["Eu", "2i", 0.0534, 0.251, 0.1603], ["H", "2i", 0.1404, 0.3224, 0.643], ["H", "2i", 0.164, 0.8597, 0.0468], ["H", "2i", 0.2844, 0.9408, 0.5265], ["H", "2i", 0.3462, 0.7391, 0.0108], ["H", "2i", 0.3163, 0.7872, 0.3153], ["H", "2i", 0.4112, 0.9357, 0.662], ["C", "2i", 0.2589, 0.3697, 0.3364], ["C", "2i", 0.2483, 0.9164, 0.27], ["C", "2i", 0.297, 0.4015, 0.5811], ["C", "2i", 0.3142, 0.4132, 0.8345], ["C", "2i", 0.384, 0.4364, 0.4211], ["C", "2i", 0.4118, 0.4646, 0.6603], ["O", "2i", 0.0738, 0.2822, 0.4081], ["O", "2i", 0.119, 0.959, 0.1701], ["O", "2i", 0.1575, 0.4977, 0.8769], ["O", "2i", 0.1996, 0.7893, 0.9876], ["O", "2i", 0.2739, 0.8979, 0.6425], ["O", "2i", 0.3027, 0.0202, 0.32], ["O", "2i", 0.3469, 0.4052, 0.1904], ["O", "2i", 0.3707, 0.2726, 0.9366]], "relaxed_in": "r²SCAN+rVV10", "starting_structure": "a measured one from the Crystallography Open Database"}, "values": {"refractive_index_at_long_wavelengths": 1.69, "electronic_permittivity": 2.84, "refractive_index_at_589_nm": 1.74, "refractive_index_at_589_nm_by_polarisation": {"at 42° from b": 1.6, "at 35° from a": 1.76, "at 4° from c": 1.84}, "birefringence_at_long_wavelengths": 0.192, "birefringence_at_589_nm": 0.236, "abbe_number": 10, "onset_of_direct_absorption_at_1_per_μm_eV": 2.83, "onset_above_band_gap_eV": 0.01, "onset_of_direct_absorption_at_10_per_μm_eV": 2.85, "direct_absorption_at_589_nm_per_μm": 0, "efficiency_of_an_ideal_solar_cell_0.5_μm_thick_by_direct_absorption_percent": 6.4}, "ground_state": {"method": "r²SCAN+rVV10", "program": "dft", "energy_above_hull_meV_per_atom": 105, "magnetic_order": "ferromagnetic", "kind_of_order_is_decided_in_this_method": false}, "notes_on_the_results": {"notes": ["Every transition is moved up by 2.26 eV, which makes the least direct gap 2.83 eV, as in HSE06. That is also its band gap, to within 0.02 eV.", "The transition across r²SCAN+rVV10's least direct gap, at the zone-boundary point k = (0, 0, 0.5), is forbidden or nearly so: its Kane energy 2|p|²/m is under 0.01 eV. No transition at that point up to 3.0 eV higher has a mean Kane energy of 1 eV. But absorption is strong just above that gap, so the transition across the least direct gap doesn't describe the edge.", "The polarisations' onsets lie close together: their spread, from where one reaches 1 per μm to where all do, is 0.02 eV.", "Up to 10 eV, the mean ε₂, smoothed, has 6 peaks, of which the lowest in energy and the most prominent are 0.89 at 2.9 eV, 2.8 at 6.5 eV, 1.7 at 7.6 eV and 2.5 at 9.0 eV.", "Sunlight (AM1.5G) offers 2.9 mA/cm² above the band gap of 2.82 eV, of which a film 500 nm thick on a mirror, with no reflection at its front, absorbs 2.8. With only the radiative loss of a perfect absorber with that gap, a film's efficiency would be 6.4%. That is as uncertain as the absorption near the edge.", "The shift exceeds the gap that it corrects, so the strength of the absorption near the edge is uncertain. Where that absorption is strong, the index is uncertain too, even at long wavelengths. In a magnet one shift for all transitions is crude, and those within an ion's own shell, which colour many such crystals, are missing. Local fields would lower the index and the absorption most for light polarised perpendicular to its layers. In our tests on four layered semiconductors, that index less the one within the layers was 0.2 to 0.6 too high, so a large birefringence may be half the real one, and a small one many times too small or of the wrong sign. r²SCAN+rVV10 misplaces the f levels of Eu, so the transitions from or to them are unreliable.", "The remaining notes are on the crystal's structure and ground state.", "Its Eu has a moment of about 6 μB, which marks it as trivalent, or nearly so. The real trivalent ion has no moment in its ground state, since its orbital moment, which is left out here, cancels its spin. r²SCAN+rVV10 also puts its one empty majority-spin 4f level at or just above the Fermi level, which closes any real gap or makes it far too narrow.", "The magnetic order is undecided, since the lowest states are too close to rank with confidence."]}, "run_times": {"this_property": ["HSE06 single point with band energies (42 atoms, 24 k-points, bands at 7 k-points, spin-polarised): 83 s on 32 vCPUs (AMD EPYC).", "r²SCAN+rVV10 single point with independent-particle optics, 2 runs (42 atoms, 96 k-points, spin-polarised): 2.9 min (1 k-point for the optics, 75 empty bands) and 32 min (127 empty bands) on 16 vCPUs (AMD EPYC).", "Together these used 10 vCPU-hours."]}}